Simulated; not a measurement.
{"formula": "ZrPtGe", "space_group": "Pnma", "property": "electric field gradients and quadrupole couplings", "method": {"name": "r²SCAN", "program": "dft", "known_error": "In our tests on 74 crystals, 83 quadrupole couplings of various elements lay typically 10% from the measured ones, and within 25% four times in five, though small ones can be far off."}, "notes": ["The gradients are for atoms at rest. Vzz is the tensor's principal value of largest size. A coupling is the size of eQVzz/h, for the isotope's tabulated quadrupole moment Q (Stone, IAEA, INDC(NDS)-0833, 2021).", "Spin–orbit coupling is left out, which can move the gradients at and beside Pt. In our tests it moved some heavy elements' by next to nothing, and Bi's in Bi₂Se₃ by over half.", "The remaining notes are on the crystal's structure and ground state.", "A real form can lie above another if it is made at high pressure or temperature. DFT can also misrank two forms, as r²SCAN puts rutile above anatase, and hcp Co above bcc."], "caution": "Some of these results are doubtful; see the notes after them.", "values": {"sites": {"Zr": {"Vzz_1e21_V_per_m2": -3.86, "asymmetry": 0.08, "isotope": "91Zr", "quadrupole_coupling_size_MHz": 16.4, "highest_NQR_line_MHz": 4.92}, "Pt": {"Vzz_1e21_V_per_m2": null}, "Ge": {"Vzz_1e21_V_per_m2": 5.33, "asymmetry": 0.01, "Vzz_axis": "at 19° to its shortest bond (to Pt)", "isotope": "73Ge", "quadrupole_coupling_size_MHz": 25.3, "highest_NQR_line_MHz": 4.21}}}, "structure": {"cell": {"a": 6.694, "b": 3.987, "c": 7.699}, "sites": [["Zr", "4c", 0.0271, 0.25, 0.1831], ["Pt", "4c", 0.1443, 0.25, 0.5642], ["Ge", "4c", 0.2543, 0.25, 0.8791]], "relaxed_in": "r²SCAN", "starting_structure": "a measured one from the Crystallography Open Database"}, "ground_state": {"method": "r²SCAN", "program": "dft", "energy_above_hull_meV_per_atom": 58, "magnetic_order": "none"}, "notes_on_the_results": {"notes": ["In 10²¹ V/m², Vzz comes out as −5.45 (asymmetry 0.49) at Pt. That isn't given as a value, since this run lacks the harder PAW data that we use for that element.", "Among the atoms of Ge, Vzz lies along 2 different directions.", "By Löwdin's projections, Ge's p orbital along the axis of Vzz holds 1.04 electrons, and the two across it 1.10 each on average. These counts move charge from anions to cations, so they compare only between sites with like neighbours, and to about 0.03 electron. In our tests an imbalance of under 0.2 electron followed the gradient poorly.", "At Zr, a coarser mesh of k-points may change the gradient by up to a quarter, or by 0.04 × 10²¹ V/m² where it is small.", "The remaining notes are on the crystal's structure and ground state.", "The crystal lies 58 meV per atom above another structure of this formula, one built by analogy with a form of TiPtGe, in space group F-43m."]}, "run_times": {"this_property": ["r²SCAN single point with electric field gradients, 2 runs (12 atoms): 9 s (450 k-points) and 14 s (896 k-points) on 16 vCPUs (AMD EPYC).", "r²SCAN single point (12 atoms, 450 k-points): 12 s on 16 vCPUs (AMD EPYC).", "Together these used 9.3 vCPU-minutes."]}}